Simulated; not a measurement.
{"formula": "KTbO2", "space_group": "R-3m", "property": "refractive index and optical absorption", "method": {"name": "r²SCAN by independent particles, moved to HSE06's gap, without excitons, local fields, phonons or spin–orbit coupling", "program": "our DFT code", "known_error": "We have no test with 4f electrons held in the core, and in our tests on 54 other crystals with direct gaps over 1.2 eV, it missed the refractive index measured below the gap by 3% on average."}, "notes": ["The 4f electrons of Tb are held in the core, so every transition from or to them is missing, and the real crystal can absorb light below these onsets.", "Coordinates of k are in the reciprocal axes of the conventional cell.", "The remaining notes are on the crystal's structure and ground state.", "Tb is calculated as trivalent, with its 4f electrons held in the core, so their moment and levels are left out. Its PAW file is pslibrary's, regenerated with an added f projector that was set by agreement with VASP.", "Tb's filled 4f level can really lie above the anions' bands, and narrow the gap greatly.", "The gap in r²SCAN is usually too narrow, unless a real 4f level lies inside it."], "structure": {"cell": {"a": 3.477, "c": 18.604}, "sites": [["K", "3a", 0, 0, 0], ["Tb", "3b", 0, 0, 0.5], ["O", "6c", 0, 0, 0.2291]], "relaxed_in": "r²SCAN", "starting_structure": "a calculated one, made by putting other elements into a structure from the Materials Project or the Crystallography Open Database and relaxing it with the learned potential PET-OMat"}, "values": {"refractive_index_at_long_wavelengths": 1.81, "electronic_permittivity": 3.29, "refractive_index_at_589_nm": 1.84, "refractive_index_at_589_nm_by_polarisation": {"across c": 1.87, "along c": 1.79}, "birefringence_at_long_wavelengths": 0.077, "birefringence_at_589_nm": 0.083, "abbe_number": 41, "onset_of_direct_absorption_at_1_per_μm_eV": 5.64, "onset_above_band_gap_eV": 0.17, "onset_of_direct_absorption_at_10_per_μm_eV": 5.74, "direct_absorption_at_589_nm_per_μm": 0, "efficiency_of_an_ideal_solar_cell_0.5_μm_thick_by_direct_absorption_percent": 0.0}, "ground_state": {"method": "r²SCAN", "program": "our DFT code", "energy_above_hull_meV_per_atom": 0, "magnetic_order_without_4f_moments": "none"}, "notes_on_the_results": {"notes": ["Every transition is moved up by 1.00 eV, which makes the least direct gap 5.64 eV, as in HSE06. The band gap in HSE06 is 5.47 eV, and without phonons nothing is absorbed between the two.", "The transition across r²SCAN's least direct gap, at the zone-boundary point k = (0, 0.5, 1), is allowed: its Kane energy 2|p|²/m is 2.33 eV, as a mean over polarisations (2.5 across c and 2.0 along c). That is summed over the 2 transitions within about 0.03 eV of the lowest.", "Up to 13 eV, the mean ε₂, smoothed by 0.1 eV, has 6 peaks, of which the lowest in energy and the most prominent are 3.0 at 6.9 eV, 3.0 at 8.2 eV, 4.0 at 9.9 eV and 4.1 at 10.8 eV.", "The onsets share the error of HSE06's gap. In our tests on crystals other than halides to which it gave 4 to 6 eV, HSE06 missed 14 measured band gaps by 0.4 eV on average, nearly always too narrow, and 28 edges of absorption by as much, either way."]}, "run_times": {"this_property": ["Our DFT code, HSE06 single point with band energies (4 atoms, 81 k-points, bands at 4 k-points): 13 s on 16 vCPUs (AMD EPYC).", "Our DFT code, r²SCAN single point with independent-particle optics (4 atoms, 256 k-points, 36 bands, k·p interpolation between the k-points): 19 s on 4 vCPUs (Intel Xeon).", "Our DFT code, r²SCAN single point with independent-particle optics (4 atoms, 256 k-points, 1 k-point for the optics, 14 empty bands): 7 s on 4 vCPUs (Intel Xeon).", "Together these used 5.2 vCPU-minutes."]}}